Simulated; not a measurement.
{"formula": "B6P", "space_group": "R-3m", "property": "relaxed structure and ground state", "method": {"name": "PBEsol", "program": "VASP 6.6.1", "in_general": "The crystal is relaxed with density functional theory in VASP, a plane-wave PAW code, using PBEsol, a GGA functional, with spin. DFT starts from a learned potential's guess (PET-MAD or PET-OMat) where that lies near the starting structure, and from the starting structure too where the guess goes far. A few collinear magnetic orders are tried wherever a moment survives, and the relaxation keeps the starting symmetry unless such an order lowers it. All this is at 0 K, for perfectly ordered crystals, without zero-point energy, spin–orbit coupling, a Hubbard U or long-range dispersion forces. VASP gives the energies, forces and stresses, and our own optimiser moves the atoms and the cell, with the stress corrected for the finite cutoff."}, "structure": {"cell": {"a": 5.969, "c": 11.789}, "sites": [["B", "18h", 0.1043, 0.8957, 0.3824], ["B", "18h", 0.1555, 0.8445, 0.5284], ["P", "6c", 0, 0, 0.095]], "relaxed_in": "PBEsol", "starting_structure": "a calculated one from the Materials Project", "before_relaxation": {"space_group": "R-3m", "cell": {"a": 5.979, "c": 11.828}, "sites": [["B", "18h", 0.1046, 0.8954, 0.3826], ["B", "18h", 0.1556, 0.8444, 0.5285], ["P", "6c", 0, 0, 0.0947]]}}, "values": {"volume_Å3_per_atom": 8.66, "density_g_per_cm3": 2.62, "formation_energy_eV_per_atom": -0.291, "band_gap_eV": 2.4, "least_direct_gap_eV": 2.42, "magnetic_order": "none"}, "notes_on_the_results": {"notes": ["Relaxed B₆P: space group R-3m, 14 atoms in the primitive cell, 8.66 Å³ per atom, 2.62 g/cm³", "Neighbours: B1 has 6 B at 1.73 to 1.87 Å. B2 has 5 B (2 at 1.74, 2 at 1.77 and 1 at 1.80 Å) and 1 P at 1.91 Å. P has 3 B at 1.91 Å and 1 P at 2.24 Å.", "Formation energy: −0.291 eV per atom, from α-rhombohedral B (space group R-3m) and black P (space group Cmce; measured enthalpies usually start from red P or else from white P, which lies higher).", "Magnetism: no moments survive from a start with parallel spins.", "Band gap (PBEsol): 2.40 eV, indirect, from a point near k = (0.26, 0.03, 0.25) to the zone-boundary point k = (0.5, 0, 0.5). The least direct gap is 2.42 eV, at the zone-boundary point k = (0.5, 0, 0.5). Here k is in the reciprocal axes of the conventional cell."]}, "run_times": {"this_calculation": ["VASP, PBEsol single point, 2 runs (14 atoms): 19 s (175 k-points) and 22 s (50 k-points, spin-polarised, light settings) on 16 vCPUs (AMD EPYC).", "The learned potential PET-OMat, finite-difference Hessian to precondition DFT's relaxation (14 atoms): 13 s on 4 vCPUs (AMD EPYC).", "VASP, PBEsol relaxation (14 atoms, 50 k-points, 3 steps): 43 s on 16 vCPUs (AMD EPYC).", "VASP, PBEsol single point with band energies, 2 runs (14 atoms, 80 k-points): 19 s (bands at 33 k-points) and 23 s (bands at 106 k-points) on 16 vCPUs.", "Together these used 34 vCPU-minutes."]}}